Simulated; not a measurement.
{"formula": "Sc2CoGaSe", "space_group": "P4/nmm", "property": "magnetic ground state among collinear orders", "method": {"name": "r²SCAN", "program": "dft", "known_error": "On metals of V to Ni other than oxides and halides in our tests, it told rightly whether a magnet has a net moment or is an antiferromagnet in 82 of 96, made strong magnets' net moments 14% too large on average, and gave moments to 13 of 22 that have no magnetic order. Its competing phases and elements may have used any of our builds. Put on one zero, their energies agreed within 0.13 meV per atom in nine of ten, but about one magnetic run in fifty ended in another state."}, "notes": ["The moments are spins alone, and a site's is that within a sphere whose radius is about 0.4 of its atom's shortest bond.", "Plain r²SCAN's moments in the antiferromagnetic metals that we tested were about right where the measured ones are large, but 1 to 2 μB too high where those are about 2 μB or less. Plain r²SCAN also gives moments, small or large, to many metals that have no magnetic order."], "caution": "Some of these results are doubtful; see the notes after them.", "structure": {"origin_choice": 2, "cell": {"a": 3.942, "c": 11.632}, "sites": [["Sc", "2c", 0.25, 0.25, 0.1576], ["Sc", "2c", 0.25, 0.25, 0.6289], ["Co", "2a", 0.75, 0.25, 0], ["Ga", "2c", 0.25, 0.25, 0.8772], ["Se", "2c", 0.25, 0.25, 0.3921]], "relaxed_in": "r²SCAN", "starting_structure": "a calculated one from the Alexandria database"}, "values": {"magnetic_order": "antiferromagnetic", "kind_of_order_is_decided_in_this_method": true, "net_moment_μB_per_formula_unit": 0.0, "site_moments_μB": {"Co": [1.1, -1.1]}, "list_of_orders": [{"order": "the ground state's order (spins opposed in all of the Co–Co pairs at 2.77 Å and all at 11.64 Å)", "energy_meV_per_magnetic_atom": -31}, {"order": "spins opposed in all of the Co–Co pairs at 2.77 Å and none at 11.64 Å", "energy_meV_per_magnetic_atom": -28}, {"order": "spins opposed in half of the Co–Co pairs at 2.77 Å and all at 11.64 Å (0.6 μB on Co)", "energy_meV_per_magnetic_atom": -6.6}, {"order": "spins opposed in half of the Co–Co pairs at 2.77 Å and none at 11.64 Å (0.5 μB on Co)", "energy_meV_per_magnetic_atom": -4.9}, {"order": "no moments", "energy_meV_per_magnetic_atom": 0}]}, "ground_state": {"method": "r²SCAN", "program": "dft", "energy_above_hull_meV_per_atom": 18}, "notes_on_the_results": {"notes": ["By their coarse meshes of k-points, the list's energies can be several meV off.", "Spins are opposed in all of the Co–Co pairs at 2.79 Å and in none at 3.94 Å.", "This is the lowest state found from 11 collinear starts. The list's distances and energies, per Co, are from rougher runs with fewer k-points, on the structure relaxed from parallel spins. With the two compared states relaxed and with the full k-points, this state lies 42 meV per Co below the state without moments."]}}